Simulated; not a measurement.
{"formula": "Ba2Au4GeSi3", "space_group": "P-4m2", "property": "plasma frequency and Fermi velocity", "method": {"name": "r²SCAN", "program": "The DFT code and BoltzTraP2 26.3.1", "known_error": "In our tests on 28 metals, its plasma frequencies missed the measured ones by 13% in the median and were mostly too high, most of all in the magnets Fe and FeSn, at 1.7 and 2.6 times the measured."}, "notes": ["BoltzTraP2 interpolated the bands from 252 irreducible k-points. The sums over the Fermi surface are at 300 K, without spin–orbit coupling. The plasma frequency is Drude's, unscreened. All electrons are taken to have one mean free path λ, which isn't calculated. Correlations that make electrons heavier are left out."], "structure": {"cell": {"a": 4.555, "c": 10.436}, "sites": [["Ba", "2g", 0, 0.5, 0.2504], ["Au", "1a", 0, 0, 0], ["Au", "1b", 0.5, 0.5, 0], ["Au", "2g", 0, 0.5, 0.6273], ["Ge", "1c", 0.5, 0.5, 0.5], ["Si", "1d", 0, 0, 0.5], ["Si", "2g", 0, 0.5, 0.8765]], "relaxed_in": "r²SCAN", "starting_structure": "a calculated one from the Alexandria database"}, "values": {"plasma_frequency_eV": 4.8, "rms_fermi_velocity_1e5_m_per_s": 6.77, "resistivity_times_mean_free_path_1e-16_ohm_m2": 15.1, "lowest_plasma_frequency_eV": 3.32, "highest_plasma_frequency_eV": 5.39, "resistivity_times_mean_free_path_along_best_axis_1e-16_ohm_m2": 11.8, "resistivity_times_mean_free_path_along_worst_axis_1e-16_ohm_m2": 33.6}, "ground_state": {"method": "r²SCAN", "program": "dft", "energy_above_hull_meV_per_atom": 60, "magnetic_order": "none"}, "notes_on_the_results": {"notes": ["The plasma frequency is 5.39 eV in the ab plane and 3.32 along c, with a root mean square of 4.80. On their own k-mesh, these sums have 0.42 states per eV and atom at the Fermi level.", "The resistivity times λ is 11.8 × 10⁻¹⁶ Ω m² in the ab plane and 33.6 along c, with a harmonic mean of 15.1."]}, "run_times": {"this_property": ["r²SCAN single point with band energies (10 atoms, 196 k-points, bands at 50 k-points): 22 s on 4 vCPUs (AMD EPYC).", "r²SCAN single point with band energies, 4 runs (10 atoms, 196 k-points): from 12 s (bands at 105 k-points) to 38 s (bands at 320 k-points) on 16 vCPUs (AMD EPYC), summing to 96 s.", "BoltzTraP2, band interpolation and Boltzmann transport, 3 runs (10 atoms, 5 bands): from 5 s (50 irreducible k-points) to 7 s (252 irreducible k-points) on 4 vCPUs (AMD EPYC), summing to 18 s.", "Together these used 28 vCPU-minutes."]}}